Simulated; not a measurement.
{"formula": "CaLaAgF6", "space_group": "P3", "property": "relaxed structure and formation energy", "method": {"name": "r²SCAN", "program": "dft", "known_error": "On oxides and halides in our tests, it missed measured formation enthalpies by 0.07 eV per atom and volumes by 1% on average. Its competing phases and elements may have used one too. Put on one zero, their energies agreed within 0.13 meV per atom in nine of ten, but about one magnetic run in fifty ended in another state."}, "notes": ["The hull is built from a list of measured and predicted phases of these elements, in the same method. Most of those were relaxed by a learned potential and then loosely by DFT, which in a few left the potential's cell as it was.", "In our tests the cohesive energies of 22 transition metals missed by 0.4 eV per atom on average, and a compound carries its elements' errors in proportion.", "A label such as F1 counts that element's sites, in the structure's order.", "Our list of phases has no other structure of this formula, so none was compared.", "r²SCAN puts Cu's and Ag's filled d levels too high, so such a compound's gap is typically 1 to 2 eV too narrow, and can close."], "structure": {"cell": {"a": 6.218, "c": 3.694}, "sites": [["Ag", "1a", 0, 0, 0], ["Ca", "1b", "1/3", "2/3", 0.398], ["La", "1c", "2/3", "1/3", 0.8902], ["F", "3d", 0.0885, 0.6808, 0.8964], ["F", "3d", 0.3902, 0.0828, 0.3924]], "relaxed_in": "r²SCAN", "before_relaxation": {"source": "a calculated one, made by putting other elements into a structure from the Materials Project or the Crystallography Open Database and relaxing it with the learned potential PET-OMat", "space_group": "P3", "cell": {"a": 6.295, "c": 3.757}, "sites": [["Ag", "1a", 0, 0, 0], ["Ca", "1b", "1/3", "2/3", 0.3385], ["La", "1c", "2/3", "1/3", 0.8236], ["F", "3d", 0.0848, 0.6806, 0.8336], ["F", "3d", 0.3979, 0.0845, 0.3268]]}}, "values": {"formation_energy_eV_per_atom": -3.661, "energy_above_hull_meV_per_atom": 15, "cohesive_energy_eV_per_atom": 5.23, "band_gap_eV": 4.0, "gap_is_direct": false, "least_direct_gap_eV": 4.12, "density_g_per_cm3": 5.38, "volume_Å3_per_atom": 13.74, "magnetic_order": "none", "dimensions_of_bonding": 3, "is_polar": true, "nearest_neighbours_Å": {"Ag–F": 2.34, "Ca–F": 2.42, "La–F": 2.43}, "neighbours": {"Ag": "6 F (3 at 2.34 and 3 at 2.65 Å) [3 more F at 3.15 Å]", "Ca": "9 F (3 at 2.42 and 6 at 2.43 Å) [CaF₉ tricapped trigonal prism]", "La": "9 F (3 at 2.43, 3 at 2.47 and 3 at 2.48 Å) [LaF₉ tricapped trigonal prism]", "F1": "1 Ag at 2.34 Å, 2 Ca at 2.42 and 2.43 Å and 1 La at 2.43 Å", "F2": "1 Ca at 2.43 Å, 2 La at 2.47 and 2.48 Å and 1 Ag at 2.65 Å"}, "shortest_distances_of_other_pairs_Å": {"Ag–La": 3.61, "Ag–Ag": 3.69, "Ca–Ca": 3.69, "La–La": 3.69, "Ag–Ca": 3.88}, "lowest_mixture_of_other_formulas": [{"formula": "LaF3", "space_group": "P-3c1", "share_of_atoms": 0.444, "formation_energy_eV_per_atom": -4.508, "structure_is_from": "the Materials Project"}, {"formula": "CaF2", "space_group": "Fm-3m", "share_of_atoms": 0.333, "formation_energy_eV_per_atom": -4.245, "structure_is_from": "the Materials Project"}, {"formula": "AgF", "space_group": "P6_3/mmc", "share_of_atoms": 0.222, "formation_energy_eV_per_atom": -1.159, "structure_is_from": "our own calculations"}], "energy_above_that_mixture_meV_per_atom": 15}, "notes_on_the_results": {"notes": ["DFT reaches this structure both by itself and after a learned potential has taken the relaxation's first steps. No distortion of lower symmetry was looked for, except any that an order of spins or orbitals brings, so the crystal may be unstable against one.", "Through its 6 F, Ag shares edges with 3 Ca and 3 La, and corners with 3 Ca and 3 La. Through its 9 F, Ca shares faces with 2 Ca, edges with 3 Ag and 6 La, and corners with 3 Ag. Through its 9 F, La shares faces with 2 La, edges with 3 Ag and 6 Ca, and corners with 3 Ag.", "The formation energy is relative to fcc Ag, fcc Ca, double hcp La and F₂ molecules.", "The AgF in the mixture lies 20 meV per atom below a measured form, which is in space group Fm-3m (COD 9008598).", "No moments survive from a start with parallel spins.", "The band gap is indirect, from A to Γ. The least direct gap lies at Γ."]}, "run_times": {"relaxation_and_ground_state": ["The learned potential PET-MAD, first guess at the structure, which DFT may not use (9 atoms): 14 s on 4 vCPUs (AMD EPYC).", "r²SCAN single point, 3 runs (9 atoms): from 5 s to 10 s (both of those: 72 k-points, spin-polarised) on 4 vCPUs, summing to 23 s.", "r²SCAN relaxation (9 atoms, 72 k-points, 10 steps): 5 s on one H100 GPU.", "r²SCAN relaxation (9 atoms, 48 k-points, 7 steps): 11 s on 4 vCPUs (Intel Xeon 6975P-C).", "r²SCAN single point with band energies, 2 runs (9 atoms, 72 k-points): 7 s (bands at 17 k-points) and 20 s (bands at 121 k-points) on 4 vCPUs (AMD EPYC).", "Together these used 5.0 vCPU-minutes and 5 s of an H100."]}}